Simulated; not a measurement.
{"material": "amorphous Cu₇₂Nb₂₈", "nominal_atomic_percent": {"Cu": 72.0, "Nb": 28.0}, "how_its_cells_were_made": "The learned potential PET-MAD-S 1.6 cooled 6 melts of about 100 atoms (starting temperature 1700 to 1900 K) at 13 to 15 K/ps, with its pressure corrected to DFT's, to 45% of their starting temperature, and then to 300 K in a few ps. VASP, in r²SCAN at one k-point, without spin, then relaxed each glass's atoms and volume at 0 K. So fast a quench leaves more disorder than a real glass has, and the composition may really crystallise or unmix.", "caution": "Some of these results are doubtful; see the notes after them.", "cell": "Number 2 of 6. One cell's values scatter about the glass's.", "atoms_in_the_cell": {"Cu": 72, "Nb": 28}, "structure": {"method": "A learned potential's quench, relaxed in r²SCAN by VASP.", "cubic_cell_side_angstrom": 11.087, "positions_angstrom": {"Cu": [[9.34, 2.66, 2.47], [10.34, 1.87, 7.24], [5.97, 4.0, 7.61], [0.5, 2.69, 3.43], [2.99, 0.86, 6.9], [7.0, 7.37, 3.13], [8.32, 5.96, 4.6], [3.03, 6.05, 3.88], [6.88, 4.36, 5.47], [1.44, 2.57, 8.25], [10.09, 4.89, 3.17], [4.61, 2.61, 6.11], [0.89, 0.1, 8.05], [1.89, 9.49, 9.44], [0.93, 4.59, 4.96], [4.25, 10.46, 2.93], [8.44, 8.72, 8.37], [4.35, 7.2, 10.45], [10.81, 1.64, 9.68], [8.13, 11.03, 4.63], [4.12, 6.69, 1.71], [3.14, 1.16, 4.42], [4.45, 5.11, 5.62], [8.39, 7.28, 1.18], [9.78, 0.15, 1.96], [1.22, 0.09, 0.0], [10.62, 6.25, 1.23], [4.51, 5.91, 7.86], [4.21, 4.21, 2.07], [5.44, 3.24, 3.95], [6.15, 7.67, 7.87], [4.24, 9.76, 7.8], [4.15, 7.86, 6.12], [3.89, 2.9, 8.63], [1.13, 2.29, 5.76], [9.71, 7.44, 3.31], [10.12, 1.24, 4.63], [3.46, 0.45, 0.76], [4.7, 4.81, 10.0], [10.41, 6.31, 5.66], [4.33, 2.73, 0.11], [7.64, 2.32, 4.01], [3.13, 0.62, 9.35], [8.36, 9.31, 2.71], [2.95, 3.54, 4.16], [1.79, 6.84, 1.66], [4.21, 9.68, 10.19], [2.05, 2.46, 10.56], [4.56, 8.0, 3.65], [6.26, 9.54, 4.11], [1.32, 4.62, 2.32], [6.35, 9.73, 9.24], [6.91, 7.63, 10.23], [2.7, 4.93, 0.3], [6.96, 5.48, 9.33], [7.59, 4.5, 2.96], [5.72, 0.85, 4.77], [2.65, 3.95, 6.7], [3.09, 7.7, 8.46], [1.1, 10.99, 5.41], [5.48, 5.63, 3.53], [2.11, 9.29, 6.77], [6.24, 6.9, 5.53], [2.43, 4.96, 8.96], [4.07, 10.19, 5.38], [0.19, 8.49, 5.44], [2.42, 2.51, 1.86], [10.38, 9.96, 3.92], [0.12, 2.01, 1.06], [6.51, 2.91, 1.5], [0.74, 6.67, 3.76], [4.61, 1.67, 2.45]], "Nb": [[6.95, 0.37, 2.31], [1.36, 0.13, 2.68], [8.68, 1.63, 0.13], [6.74, 10.09, 6.66], [9.55, 3.68, 5.53], [9.77, 10.45, 6.71], [2.81, 9.06, 1.11], [11.05, 8.01, 7.91], [8.38, 0.47, 8.8], [0.12, 4.26, 10.67], [8.47, 8.42, 5.53], [7.64, 1.97, 6.56], [5.85, 9.0, 1.21], [8.98, 3.69, 8.69], [2.08, 8.94, 3.79], [1.95, 6.48, 6.5], [11.09, 8.9, 1.45], [8.6, 4.5, 0.49], [6.28, 5.67, 0.87], [5.96, 0.6, 10.99], [5.56, 0.96, 8.0], [0.04, 4.91, 7.81], [6.66, 2.95, 9.84], [8.37, 6.06, 7.27], [9.53, 6.68, 9.85], [1.19, 7.01, 10.14], [10.38, 9.88, 9.96], [8.19, 9.73, 0.09]]}}, "density": {"method": "The volume that VASP's r²SCAN gave after the learned potential's quench.", "known_error": "Against 31 measured amorphous metals it was 3% high on average, and its root-mean-square error in a change was 9%.", "g_per_cm3": 8.74}, "resistivity": {"method": "Calculated by the Kubo–Greenwood formula, in r²SCAN without spin, by our plane-wave PAW DFT code, at 500 eV on a shifted 3×3×3 mesh. The formula's delta function is broadened to a half-width of 0.1 eV at 1/e of its height. The conductivity is averaged over the axes. The structure is VASP's relaxed one, with no thermal motion, so the temperature enters only by the Fermi function. Spin–orbit coupling, localisation beyond the cell, and a real sample's impurities, voids and surfaces are left out.", "known_error": "It narrowly missed our bar on 93 measured amorphous metals with under 40% of Mn, Fe and Co. It was about 10% low on average, and the root-mean-square error of the logarithm was 26% (32% among films), against 53% for one constant. By a split made afterwards, the 71 that are based on transition metals give 21% against 28%, with 83% of clearly different pairs in the right order, where our bar is 85%. All ten that measure over 300 µΩ cm came out at 0.4 to 0.7 of that. Only one of the 93 held nitrogen, and none was a boride or phosphide of an early transition metal.", "at_300_k_microohm_cm": 130.0, "at_other_broadenings_microohm_cm": {"0.05 eV": 145.0, "0.2 eV": 123.0, "0.4 eV": 121.0}, "notes_on_the_results": {"cautions": ["Among the checked alloys that were calculated at 100 to 200 µΩ cm, one constant did as well as this method (22%), so a small difference from another such alloy may not be real."]}}, "density_of_states": {"method": "Our sums over the same levels, in r²SCAN without spin, by our plane-wave PAW DFT code, each broadened by exp(−x²/s²) with s = 0.15 eV, and counting both spins.", "known_error": "It wasn't checked against measurements. A measured Sommerfeld coefficient is larger than the bare one, by the electrons' coupling to vibrations and spins.", "at_the_fermi_level_per_ev_and_atom": 0.55}, "notes_on_the_results": {"caution": ["Some or all of this alloy's cells have partly unmixed, into domains about as wide as a cell. So the values can depend on the cell's size, and needn't be a uniform glass's."]}, "run_times": ["r²SCAN ground state and Kubo–Greenwood sums in our DFT code (100 atoms): 277 s on 16 vCPUs (AMD EPYC)."]}